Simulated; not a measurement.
{"formula": "Mg3RhSn3", "space_group": "P6_3/mmc", "property": "relaxed structure and formation energy", "method": {"name": "r²SCAN", "program": "dft", "known_error": "On alloys and other crystals with few anions or none in our tests, it missed measured formation enthalpies by 0.05 eV per atom and volumes by 1.5% on average. Its competing phases and elements may have used any of our builds. Put on one zero, their energies agreed within 0.13 meV per atom in nine of ten, but about one magnetic run in fifty ended in another state."}, "notes": ["A learned potential took the relaxation's first steps, and DFT finished it. No distortion of lower symmetry was looked for, except any that an order of spins or orbitals brings, so the crystal may be unstable against one.", "The values with spin–orbit coupling rest on a further run, with no atom moved. All the others leave it out.", "The hull is built from a list of measured and predicted phases of these elements, in the same method. Most of those were relaxed by a learned potential and then loosely by DFT, which in a few left the potential's cell as it was.", "In our tests the cohesive energies of 22 transition metals missed by 0.4 eV per atom on average, and a compound carries its elements' errors in proportion.", "The states at the Fermi level are averaged over about 0.1 eV.", "The formation energy is relative to hcp Mg, fcc Rh and grey Sn.", "Our list of phases has no other structure of this formula, so none was compared.", "r²SCAN puts grey tin, the reference for Sn, about 0.1 eV per atom too far below white tin, the metal (against the real difference in Mehl et al., arXiv:2010.07168). So a metal's formation energy can be about 0.1 eV too high for each Sn atom, as our fit to measured intermetallics also finds, with a wide scatter. That changes its energy above the hull only where elemental Sn is a competing phase."], "values": {"formation_energy_eV_per_atom": -0.236, "energy_above_hull_meV_per_atom": 105, "cohesive_energy_eV_per_atom": 3.14, "band_gap_eV": 0.0, "states_at_fermi_level_per_eV_per_atom": 0.26, "unenhanced_sommerfeld_coefficient_mJ_per_K2_per_mol_of_atoms": 0.62, "density_g_per_cm3": 5.91, "volume_Å3_per_atom": 21.35, "magnetic_order": "none", "formation_energy_with_spin_orbit_eV_per_atom": -0.233, "band_gap_with_spin_orbit_eV": 0.0, "states_at_fermi_level_with_spin_orbit_per_eV_per_atom": 0.27, "dimensions_of_bonding": 3, "is_polar": false, "nearest_neighbours_Å": {"Rh–Sn": 2.75, "Mg–Rh": 2.78}, "neighbours": {"Mg": "2 Rh at 2.78 Å, 4 Mg (2 at 2.84 and 2 at 2.88 Å) and 6 Sn (2 at 3.13 and 4 at 3.28 Å)", "Rh": "3 Sn at 2.75 Å and 6 Mg at 2.78 Å", "Sn": "1 Rh at 2.75 Å, 6 Mg (2 at 3.13 and 4 at 3.28 Å) and 4 Sn at 3.23 Å"}, "lowest_mixture_of_other_formulas": [{"formula": "MgRhSn2", "space_group": "Cmcm", "share_of_atoms": 0.571, "formation_energy_eV_per_atom": -0.402, "structure_is_by_analogy": true}, {"formula": "Mg2Sn", "space_group": "Fm-3m", "share_of_atoms": 0.429, "formation_energy_eV_per_atom": -0.26, "structure_is_from": "the Materials Project"}], "energy_above_that_mixture_meV_per_atom": 105}, "structure": {"cell": {"a": 8.791, "c": 4.466}, "sites": [["Mg", "6h", 0.5575, 0.115, 0.25], ["Rh", "2c", "1/3", "2/3", 0.25], ["Sn", "6h", 0.1529, 0.3058, 0.25]], "relaxed_in": "r²SCAN", "before_relaxation": {"source": "a calculated one from the Alexandria database", "space_group": "P6_3/mmc", "cell": {"a": 8.787, "c": 4.562}, "sites": [["Mg", "6h", 0.5569, 0.1138, 0.25], ["Rh", "2c", "1/3", "2/3", 0.25], ["Sn", "6h", 0.1511, 0.3022, 0.25]]}}, "notes_on_the_results": {"notes": ["No lower state came from starting with parallel or opposed spins.", "Its electrons could fill whole bands, but these overlap the next by at least 1.85 eV."]}, "run_times": {"relaxation_and_ground_state": ["The learned potential PET-MAD, first guess at the structure, which DFT may not use (14 atoms): 11 s on 4 vCPUs (AMD EPYC).", "r²SCAN single point, 6 runs (14 atoms): from 13 s (128 k-points, light settings) to 31 s (396 k-points) on 4 vCPUs, summing to 2.0 min.", "r²SCAN single point, 2 runs (28 atoms, spin-polarised, light settings): 23 s (4×4×4 k-mesh) and 28 s (64 k-points) on 16 vCPUs.", "r²SCAN relaxation (14 atoms, 225 k-points, 5 steps): 12 s on 16 vCPUs (Intel Xeon).", "r²SCAN single point with band energies (14 atoms, 225 k-points, bands at 98 k-points): 15 s on 16 vCPUs (Intel Xeon).", "r²SCAN single point with density of states (14 atoms, 112 k-points, 896-point k-mesh for the density of states): 12 s on 16 vCPUs (Intel Xeon).", "r²SCAN+SOC single point with density of states (14 atoms, 112 k-points, 896-point k-mesh for the density of states): 31 s on 16 vCPUs (Intel Xeon).", "Together these used 41 vCPU-minutes."]}}